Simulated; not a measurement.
{"formula": "BaSr2(PO4)2", "space_group": "R-3m", "property": "electric field gradients and quadrupole couplings", "method": {"name": "r²SCAN", "program": "dft", "known_error": "In our tests on 74 crystals, 83 quadrupole couplings of various elements lay typically 10% from the measured ones, and within 25% four times in five, though small ones can be far off."}, "notes": ["The gradients are for atoms at rest. Vzz is the tensor's principal value of largest size. A coupling is the size of eQVzz/h, for the isotope's tabulated quadrupole moment Q (Stone, IAEA, INDC(NDS)-0833, 2021). A site's number counts its element's sites in the structure's order.", "The remaining notes are on the crystal's structure and ground state.", "The gap in r²SCAN is typically 20 to 30% too narrow, by our tests."], "structure": {"cell": {"a": 5.448, "c": 20.258}, "sites": [["Ba", "3a", 0, 0, 0], ["Sr", "6c", 0, 0, 0.208], ["P", "6c", 0, 0, 0.4101], ["O", "6c", 0, 0, 0.3341], ["O", "18h", 0.1541, 0.8459, 0.5636]], "relaxed_in": "r²SCAN", "starting_structure": "a calculated one from the Materials Project"}, "values": {"sites": {"Ba": {"Vzz_1e21_V_per_m2": -19.2, "asymmetry": 0.0, "isotope": "137Ba", "quadrupole_coupling_size_MHz": 109, "highest_NQR_line_MHz": 54.7}, "Sr": {"Vzz_1e21_V_per_m2": -1.53, "asymmetry": 0.0, "isotope": "87Sr", "quadrupole_coupling_size_MHz": 11.3, "highest_NQR_line_MHz": 1.88}, "P": {"Vzz_1e21_V_per_m2": -0.79, "asymmetry": 0.0}, "O1": {"Vzz_1e21_V_per_m2": 8.5, "asymmetry": 0.0, "Vzz_axis": "along c (towards a neighbouring P)", "isotope": "17O", "quadrupole_coupling_size_MHz": 5.26, "highest_NQR_line_MHz": 1.58}, "O2": {"Vzz_1e21_V_per_m2": 8.01, "asymmetry": 0.47, "Vzz_axis": "towards a neighbouring P", "isotope": "17O", "quadrupole_coupling_size_MHz": 4.96, "highest_NQR_line_MHz": 1.43}}}, "ground_state": {"method": "r²SCAN", "program": "dft", "energy_above_hull_meV_per_atom": 13, "magnetic_order": "none"}, "notes_on_the_results": {"notes": ["By Löwdin's projections, O1's p orbital along the axis of Vzz holds 1.55 electrons, and the two across it 1.76 each on average; O2's p orbital along the axis of Vzz holds 1.55 electrons, and the two across it 1.76 each on average. These counts move charge from anions to cations, so they compare only between sites with like neighbours, and to about 0.03 electron. In our tests such counts followed large changes of a gradient, but not always those of about 10%."]}, "run_times": {"this_property": ["r²SCAN single point with electric field gradients (13 atoms, 245 k-points): 7 s on 4 vCPUs (AMD EPYC).", "r²SCAN single point (13 atoms, 245 k-points): 8 s on 4 vCPUs (AMD EPYC).", "Together these used 60 vCPU-seconds."]}}